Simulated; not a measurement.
{"formula": "Ti2Fe2RuIrAl2", "space_group": "P-4m2", "property": "electric field gradients and quadrupole couplings", "method": {"name": "r²SCAN", "program": "dft", "known_error": "These runs use the DFT code's usual PAW data, as the ground state did."}, "notes": ["The gradients are for atoms at rest. Vzz is the tensor's principal value of largest size. A coupling is the size of eQVzz/h, for the isotope's tabulated quadrupole moment Q (Stone, IAEA, INDC(NDS)-0833, 2021). A site's number counts its element's sites in the structure's order.", "Spin–orbit coupling is left out, which can move the gradients at and beside Ir. In our tests it moved some heavy elements' by next to nothing, and Bi's in Bi₂Se₃ by over half.", "The remaining notes are on the crystal's structure and ground state.", "r²SCAN puts the magnetic metals Cr, Fe and Co too low in energy beside many of their compounds, so one that has been made can seem unstable, most of all where that element is among its competing phases.", "r²SCAN can give a metal moments that are too large, or that the real one lacks, and can choose the wrong order."], "caution": "The crystal's structure or ground state is in some doubt; see the notes after the results.", "structure": {"cell": {"a": 4.216, "c": 5.952}, "sites": [["Ti", "2g", 0, 0.5, 0.2416], ["Fe", "1a", 0, 0, 0], ["Fe", "1c", 0.5, 0.5, 0.5], ["Ru", "1b", 0.5, 0.5, 0], ["Ir", "1d", 0, 0, 0.5], ["Al", "2g", 0, 0.5, 0.7537]], "relaxed_in": "r²SCAN", "starting_structure": "a calculated one from the Open Quantum Materials Database"}, "values": {"sites": {"Ti": {"Vzz_1e21_V_per_m2": -1.51, "asymmetry": 0.67, "isotope": "49Ti", "quadrupole_coupling_size_MHz": 9.0, "highest_NQR_line_MHz": 1.84}, "Fe1": {"Vzz_1e21_V_per_m2": 1.73, "asymmetry": 0.01}, "Fe2": {"Vzz_1e21_V_per_m2": -4.94, "asymmetry": 0.46}, "Ru": {"Vzz_1e21_V_per_m2": 3.19, "asymmetry": 0.56, "isotope": "101Ru", "quadrupole_coupling_size_MHz": 35.4, "highest_NQR_line_MHz": 10.1}, "Ir": {"Vzz_1e21_V_per_m2": -3.78, "asymmetry": 0.29, "Vzz_axis": "along c", "isotope": "191Ir", "quadrupole_coupling_size_MHz": 74.6, "highest_NQR_line_MHz": 37.8}, "Al": {"Vzz_1e21_V_per_m2": -0.25, "asymmetry": 0.16, "isotope": "27Al", "quadrupole_coupling_size_MHz": 0.871, "highest_NQR_line_MHz": 0.26}}}, "ground_state": {"method": "r²SCAN", "program": "dft", "energy_above_hull_meV_per_atom": 37, "magnetic_order": "ferrimagnetic"}, "notes_on_the_results": {"notes": ["The gradient at Ir is less sure than the known error says.", "At Ti, Fe1, Fe2, Ru and Al, a coarser mesh of k-points may change the gradient by up to a quarter, or by 0.04 × 10²¹ V/m² where it is small.", "The gradients are those of the magnetic state, whose order, uneven filling of the orbitals or slight distortion can give a site a gradient or an asymmetry that the structure's symmetry forbids. Where it makes a site's atoms differ, the largest is given. Vzz runs from −1.51 to +0.37 at Ti, from −4.94 to −2.67 at Fe2, from +1.14 to +3.19 at Ru and from −0.25 to +0.16 at Al. An NQR line leaves out the hyperfine field of that order, which would split it.", "The remaining notes are on the crystal's structure and ground state.", "In its magnetic order, a distortion strains the crystal by up to 0.3% and shifts atoms by up to 0.04 Å, which is averaged out in the structure that is given."]}, "run_times": {"this_property": ["r²SCAN single point with electric field gradients (32 atoms, 245 k-points, spin-polarised): 4.5 min on 16 vCPUs (Intel Xeon).", "r²SCAN single point with electric field gradients on a coarser k-mesh as a check (32 atoms, 128 k-points, spin-polarised): 2.9 min on 16 vCPUs (Intel Xeon).", "Together these used 2.0 vCPU-hours."]}}